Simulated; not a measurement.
{"title": "Ligand exchange on a hydrogen-ended face, on Si(100)-(2×1), with one H on each dimer atom: B₂H₆ binds at Si–H and loses H as H₂", "sort": "ligand exchange on a hydrogen-ended face", "process": "Steps of this sort occur in a precursor's half-cycle of atomic layer deposition. These molecules and this surface are one of many combinations that were calculated for comparison, and need not be a working process.", "equation": "Si–H* + B₂H₆ → Si–B₂H₅* + H₂", "notation": "A star marks what is bound to the surface.", "surface": "Si(100)-(2×1), with one H on each dimer atom", "molecules": ["B₂H₆, diborane", "H₂, hydrogen"], "series": [{"series": "on several surfaces: B₂H₆ binds at X–H and loses H as H₂", "what_changes": "the surface", "here": "Si(100)-(2×1), with one H on each dimer atom"}, {"series": "on Si(100)-(2×1), with one H on each dimer atom: a precursor of B binds at Si–H and loses H as H₂", "what_changes": "the rest of the precursor", "here": "B₂H₆"}], "method": {"slab": "The slab was cut from the bulk crystal, with 7 atomic layers and an H-capped back. The lowest 2 layers and their H are held. The cell has r²SCAN+rVV10's own lattice constants. This is the flat monohydride, whereas a wafer that was last cleaned in HF is rougher and richer in H. For this record DFT relaxed all but the 32 held atoms of the slab's 80 (Si₅₆H₂₄), in a periodic cell of 10.87 by 10.87 Å at 90° (1.18 nm²) that is 27.5 Å high.", "dft": "Plane-wave PAW DFT in our DFT code, with a cutoff of 510 eV (around which the plane waves fade out), a 2×2 mesh of k-points shifted from Γ by 0.5 and 0.5 of a step, Gaussian smearing of 0.01 eV and a dipole correction. Each gas is one molecule in a box, at the same cutoff. Structures were converged on r²SCAN+rVV10's own forces, to 0.03 eV/Å unless a doubt says otherwise, by our optimiser, in which a learned potential only chooses the next point. Each energy is then a single point with a search for lower electronic states, magnetic ones included. The values in HSE06-D3(BJ), rev-vdW-DF2, RPBE and ωB97M-V are such single points on r²SCAN+rVV10's structures, and not those methods' own minima or saddles. RPBE has no dispersion term, so can put a state that dispersion binds, as it does a large adsorbed molecule, far too high.", "search": "Paths were searched with the potential PET-MAD (PET-MAD-S 1.6, learned from r²SCAN without spin), with D3(BJ) added. From 2 choices of reacting atoms it relaxed 212 poses with the bonds half made, tried to climb from 24 of them to saddles, and drove the bonds from 20 other starts, and found 3 paths, repeats included. A second learned potential made 131 further searches for saddles and relaxed 200 poses of the adsorbed gas. 6 of the lowest paths were then tried in DFT. The record gives one that runs downhill from the gas if there is one, and otherwise the lowest, preferring those without side reactions. Each saddle has a negative curvature in DFT, and was followed down on both sides. A lower path, or another reaction altogether, may exist. Any barrier between the gas and the path's start wasn't searched for in DFT.", "clusters": "A value “on a cluster” is the slab's in ωB97M-V, plus the named method's less ωB97M-V's on H16B2Si4, which is cut from each structure around the reacting atoms, with H on its 8 cut bonds. A gas is its own cluster. Those runs are our DFT code's, all-electron and scalar-relativistic, with the functionals in x2c-TZVPPall with added diffuse functions, and with no counterpoise correction. CCSD(T) is on restricted Hartree–Fock orbitals, with a frozen core and frozen natural orbitals, in x2c-TZVPPall, and MP2 adds the step to x2c-QZVPPall with diffuse functions, without extrapolating. Whatever the cluster leaves out, such as most of a molecule's binding by dispersion, stays the hybrid's. As a test of the cut, the change from r²SCAN+rVV10 to ωB97M-V in the barrier differs by 0.01 eV between cluster and slab, or 1% of that value.", "zero_point_terms": "They are harmonic, from the vibrations of 14 atoms at and around the reacting bonds, with all the others held. Each is for r²SCAN+rVV10's own states, and needn't suit a method whose value is between others.", "warnings": "The optimiser's points go through the program's interface for dynamics, which can warn of a trajectory's energy whenever the search jumps to an unrelated structure. A real change of electronic state at a given structure shows against its single point, and is then listed as a doubt."}, "known_errors": ["This sort of step hasn't been checked against measurements. Where 17 of our saddles' energies from the gas were set against experiments, mostly for small molecules on silicon and metals, r²SCAN+rVV10 was off by 0.38 eV on average (70% of their mean size), and too low in 16. On the same structures the error was 0.30 eV (55%) in rev-vdW-DF2, 0.28 eV (51%) in RPBE.", "In 97 random steps of this kind, searched with one potential, a second search with twice the tries found a path more than 0.1 eV lower, or one with no barrier, in 16, where barriers averaged 0.9 eV. Three slower ones hadn't ended, and neither search can find a mechanism that wasn't among its routes.", "On our structures, mostly of non-metals, VASP's single points repeated 133 of r²SCAN+rVV10's barriers to 0.008 eV on average (1% of their mean size), and 159 reaction energies to 0.012 eV (1%). A finer k-mesh moved such values by under 0.01 eV on average (under 1%), and by 0.17 eV at most.", "Energies are electronic ones, extrapolated to no smearing, with no zero-point, thermal or entropy terms and no spin–orbit coupling. They hold for this slab and coverage, and the slab's size wasn't varied for this case."], "doubts": ["Some of these results are doubtful; see the notes after them."], "reacting_bonds": {"site_and_mechanism": "at a SiH bonded to three Si, with that group's own hydrogen", "bonds_to_form": ["H79–H82", "B81–Si55"], "bonds_to_break": ["Si55–H79", "B81–H82"], "bonds_free_to_break_or_stay": ["B81–H83"]}, "outcome": "Two saddles were found on the path.", "values": [{"quantity": "barrier", "definition": "The energy of saddle 2 less that of the adsorbed complex. It's the path's largest rise from a minimum to a later saddle. The path itself starts 0.04 eV above the latter, and no barrier between those two was calculated. In CCSD(T) on a cluster and ωB97M-V, another of the path's saddles or minima gives a larger value, which is the one given.", "eV": {"r²SCAN+rVV10": 1.35, "CCSD(T) on a cluster": 1.6, "HSE06-D3(BJ)": 1.31, "rev-vdW-DF2": 1.32, "RPBE": 1.52, "ωB97M-V": 1.53}, "agreement": "The slab's 4 methods with dispersion span 0.22 eV, or 16% of r²SCAN+rVV10's value.", "zero_point_term_to_add_eV": {"r²SCAN+rVV10": -0.09}}, {"quantity": "saddle's energy from the gas", "definition": "The energy of saddle 2 less that of the reactants apart. It's negative where the saddle lies below the gas's level. In CCSD(T) on a cluster and ωB97M-V, another of the path's saddles or minima gives a larger value, which is the one given.", "eV": {"r²SCAN+rVV10": 1.16, "CCSD(T) on a cluster": 1.34, "HSE06-D3(BJ)": 1.05, "rev-vdW-DF2": 1.12, "RPBE": 1.7, "ωB97M-V": 1.27}, "agreement": "The slab's 4 methods with dispersion agree on the sign, and span 0.22 eV, or 19% of r²SCAN+rVV10's value. RPBE, without dispersion, has the same sign as r²SCAN+rVV10.", "zero_point_term_to_add_eV": {"r²SCAN+rVV10": -0.05}}, {"quantity": "reverse barrier", "definition": "The energy of saddle 2 less that of the path's end. It's the largest such rise on the way back from the path's end. In CCSD(T) on a cluster and ωB97M-V, another of the path's saddles or minima gives a larger value, which is the one given.", "eV": {"r²SCAN+rVV10": 1.19, "CCSD(T) on a cluster": 1.41, "HSE06-D3(BJ)": 1.17, "rev-vdW-DF2": 1.22, "RPBE": 1.34, "ωB97M-V": 1.29}, "agreement": "The slab's 4 methods with dispersion span 0.12 eV, or 10% of r²SCAN+rVV10's value.", "zero_point_term_to_add_eV": {"r²SCAN+rVV10": 0.05}}, {"quantity": "largest rise", "definition": "Each method's own largest rise from one state to a later one, between the reactants and the products, among the states that it calculated. In r²SCAN+rVV10 it's from the adsorbed complex to saddle 2.", "eV": {"r²SCAN+rVV10": 1.35, "CCSD(T) on a cluster": 1.6, "HSE06-D3(BJ)": 1.31, "rev-vdW-DF2": 1.32, "RPBE": 1.7, "ωB97M-V": 1.53}, "agreement": "The slab's 4 methods with dispersion span 0.22 eV, or 16% of r²SCAN+rVV10's value.", "zero_point_term_to_add_eV": {"r²SCAN+rVV10": -0.09}}, {"quantity": "adsorption energy", "definition": "The energy of the adsorbed complex less that of the reactants apart. It's negative where the gas binds, before it reacts. Only places near the reacting sites were searched.", "eV": {"r²SCAN+rVV10": -0.18, "CCSD(T) on a cluster": -0.26, "HSE06-D3(BJ)": -0.26, "rev-vdW-DF2": -0.2, "RPBE": 0.18, "ωB97M-V": -0.26}, "agreement": "The slab's 4 methods with dispersion agree on the sign, and span 0.08 eV, or 44% of r²SCAN+rVV10's value. RPBE, without dispersion, has the opposite sign to r²SCAN+rVV10.", "zero_point_term_to_add_eV": {"r²SCAN+rVV10": 0.04}}, {"quantity": "reaction energy", "definition": "The energy of the products apart less that of the reactants apart. It's negative where the step releases energy. The surface after was relaxed from this path's end, and may not be in its lowest form.", "eV": {"r²SCAN+rVV10": 0.01, "CCSD(T) on a cluster": -0.01, "HSE06-D3(BJ)": -0.06, "rev-vdW-DF2": -0.05, "RPBE": 0.34, "ωB97M-V": 0.03}, "agreement": "The slab's 4 methods with dispersion lie on both sides of zero, and span 0.09 eV.", "zero_point_term_to_add_eV": {"r²SCAN+rVV10": -0.14}}, {"quantity": "reaction energy before anything leaves", "definition": "The energy of the path's end less that of the reactants apart.", "eV": {"r²SCAN+rVV10": -0.02, "CCSD(T) on a cluster": -0.07, "HSE06-D3(BJ)": -0.12, "rev-vdW-DF2": -0.1, "RPBE": 0.36, "ωB97M-V": -0.02}, "agreement": "The slab's 4 methods with dispersion agree on the sign, and span 0.10 eV.", "zero_point_term_to_add_eV": {"r²SCAN+rVV10": -0.1}}, {"quantity": "desorption energy of what leaves", "definition": "The energy of the products apart less that of the path's end. It includes the surface's relaxation afterwards, and no barrier to it was searched for.", "eV": {"r²SCAN+rVV10": 0.03, "CCSD(T) on a cluster": 0.05, "HSE06-D3(BJ)": 0.06, "rev-vdW-DF2": 0.05, "RPBE": -0.02, "ωB97M-V": 0.05}, "agreement": "The slab's 4 methods with dispersion agree on the sign, and span 0.03 eV.", "zero_point_term_to_add_eV": {"r²SCAN+rVV10": -0.04}}], "rate_constants": {"about": "log₁₀ of rates in s⁻¹ over one saddle at one site, by harmonic transition-state theory. Each takes its method's energies, and r²SCAN+rVV10's quantum vibrations of the atoms that the zero-point terms cover, with those under 50 cm⁻¹ raised to that. The spread is that of the methods with dispersion. It isn't the whole error, since tunnelling, other paths, anharmonic motion and the other atoms' entropy are left out. None is given where a barrier is too low for the theory, or from a molecule that the method binds by under 3kT. They haven't been checked against measurements, and aren't rates of growth or etching.", "tables": [{"of": "From the gas over saddle 2. It's for a free site and an ideal gas at 1 Torr, and holds while adsorbed molecules mostly desorb again. None is given where they would mostly fill the site. In CCSD(T) on a cluster another saddle or minimum gives a larger rise, so there the step is probably slower.", "rates": [{"celsius": 100, "log10_per_second": {"r²SCAN+rVV10": -13.1, "CCSD(T) on a cluster": -14.9, "HSE06-D3(BJ)": -11.5, "rev-vdW-DF2": -12.4, "RPBE": -20.2, "ωB97M-V": -14.2}, "spread_in_decades": 3.4}, {"celsius": 200, "log10_per_second": {"r²SCAN+rVV10": -9.7, "CCSD(T) on a cluster": -11.1, "HSE06-D3(BJ)": -8.5, "rev-vdW-DF2": -9.2, "RPBE": -15.4, "ωB97M-V": -10.6}, "spread_in_decades": 2.6}, {"celsius": 300, "log10_per_second": {"r²SCAN+rVV10": -7.5, "CCSD(T) on a cluster": -8.7, "HSE06-D3(BJ)": -6.5, "rev-vdW-DF2": -7.1, "RPBE": -12.2, "ωB97M-V": -8.2}, "spread_in_decades": 2.2}, {"celsius": 400, "log10_per_second": {"r²SCAN+rVV10": -5.9, "CCSD(T) on a cluster": -6.9, "HSE06-D3(BJ)": -5.1, "rev-vdW-DF2": -5.5, "RPBE": -9.9, "ωB97M-V": -6.5}, "spread_in_decades": 1.8}]}, {"of": "From the adsorbed complex over saddle 2. The molecule can desorb instead, so this doesn't rank gases by how readily they react. In CCSD(T) on a cluster another saddle or minimum gives a larger rise, so there the step is probably slower.", "rates": [{"celsius": 100, "log10_per_second": {"r²SCAN+rVV10": -4.9, "CCSD(T) on a cluster": -7.7, "HSE06-D3(BJ)": -4.4, "rev-vdW-DF2": -4.5, "RPBE": null, "ωB97M-V": -7.1}, "spread_in_decades": 3.3}, {"celsius": 200, "log10_per_second": {"r²SCAN+rVV10": -1.3, "CCSD(T) on a cluster": -3.5, "HSE06-D3(BJ)": -0.9, "rev-vdW-DF2": -1.0, "RPBE": null, "ωB97M-V": -3.0}, "spread_in_decades": 2.6}, {"celsius": 300, "log10_per_second": {"r²SCAN+rVV10": null, "CCSD(T) on a cluster": -0.7, "HSE06-D3(BJ)": 1.5, "rev-vdW-DF2": 1.4, "RPBE": null, "ωB97M-V": -0.3}}, {"celsius": 400, "log10_per_second": {"r²SCAN+rVV10": null, "CCSD(T) on a cluster": 1.3, "HSE06-D3(BJ)": 3.1, "rev-vdW-DF2": null, "RPBE": null, "ωB97M-V": 1.6}}]}]}, "notes": ["Where two minima follow each other on the path, the saddle between them wasn't located. They can differ in conformation or in bonding.", "A separate search over sites and conformers found no product of this equation alone that lies more than 0.05 eV below this path's."], "states": {"about": "All of these are r²SCAN+rVV10's, unless a key names another method. An atom's number is its place in the cell, and a bonded neighbour is any atom within about 1.3 times the sum of the covalent radii, which at a saddle can be a mere contact. Energies count from the surface before the step, with any arriving gas far away. An imaginary wavenumber is from DFT's curvature along a direction that the optimiser's model gave, so its size is a lower limit. Stiff vibrations are the harmonic ones above 1300 cm⁻¹, of the atoms around the reacting bonds alone. Bader's charges are left out where their basins were doubtful, and on a slab with covalent bonds between like atoms, where their signs can mislead. Löwdin's are on another scale, and are too positive by the electrons that their orbitals miss, as their mean shows. A slab's gap and edges are those of the whole thin slab at its k-points, surface states and underside included, so they aren't the material's own. Those points omit Γ, so they can overstate even the slab's gap, and serve only to compare states. Where a molecule has no bound empty level, its LUMO is a state of its box. The dipole is the whole cell's, and is positive where its positive end is on top.", "in_order": [{"state": "the surface before the step", "is": "a minimum", "lengths_Å": {"Si55–H79": 1.49}, "stiff_vibrations_per_cm": [2155, 2161], "bonded_neighbours_Å": {"Si55": "H79 1.49, Si42 2.36, Si47 2.36, Si54 2.41", "H79": "Si55 1.49"}, "loewdin_charges_e": {"Si55": 0.15, "H79": -0.04, "mean of all atoms": 0.04}, "gap_eV": {"r²SCAN+rVV10": 1.69, "HSE06-D3(BJ)": 2.12}, "band_edges_from_the_vacuum_eV": {"r²SCAN+rVV10": {"highest_filled": -5.24, "lowest_empty": -3.56}, "HSE06-D3(BJ)": {"highest_filled": -5.49, "lowest_empty": -3.37}}, "dipole_e_Å": 0.04}, {"state": "the arriving gas", "is": "a molecule of B₂H₆", "lengths_Å": {"B81–H82": 1.19, "B81–H83": 1.31}, "stiff_vibrations_per_cm": [1714, 1884, 2027, 2184, 2597, 2612, 2690, 2705], "bonded_neighbours_Å": {"B81": "H84 1.19, H82 1.19, H87 1.31, H83 1.31, B85 1.75", "H82": "B81 1.19", "H83": "B85 1.31, B81 1.31"}, "loewdin_charges_e": {"B81": -0.15, "H82": 0.07, "H83": 0.21, "mean of all atoms": 0.05}, "homo_lumo_gap_eV": {"r²SCAN+rVV10": 6.54, "HSE06-D3(BJ)": 7.48}}, {"state": "the adsorbed complex", "is": "a minimum off the path, the lowest that was found with the gas whole, which may lie at another site", "energy_eV": -0.18, "lengths_Å": {"B81–H82": 1.19, "B81–H83": 1.31, "B85–H76": 2.89, "B85–H79": 2.89}, "bonded_neighbours_Å": {"H76": "Si52 1.49", "H79": "Si55 1.49", "B81": "H84 1.19, H82 1.19, H87 1.31, H83 1.31, B85 1.75", "H82": "B81 1.19", "H83": "B85 1.31, B81 1.31", "B85": "H86 1.19, H88 1.19, H87 1.31, H83 1.31, B81 1.75"}, "loewdin_charges_e": {"H76": -0.05, "H79": -0.05, "B81": -0.16, "H82": 0.07, "H83": 0.21, "B85": -0.18, "mean of all atoms": 0.04}, "gap_eV": {"r²SCAN+rVV10": 1.69, "HSE06-D3(BJ)": 2.12}, "dipole_e_Å": 0.04}, {"state": "the path's start", "is": "a minimum", "energy_eV": -0.14, "lengths_Å": {"H79–H82": 2.71, "B81–Si55": 4.16, "Si55–H79": 1.49, "B81–H82": 1.19, "B81–H83": 1.31}}, {"state": "saddle 1", "is": "a saddle", "energy_eV": 1.09, "lengths_Å": {"H79–H82": 1.0, "B81–Si55": 2.09, "Si55–H79": 2.16, "B81–H82": 1.28, "B81–H83": 2.52}, "angles_deg": {"Si55–H79–H82": 137, "B81–H82–H79": 66, "H79–Si55–B81": 35, "H82–B81–Si55": 122, "H83–B81–Si55": 145}, "imaginary_wavenumber_per_cm": 343, "bonded_neighbours_Å": {"Si55": "B81 2.09, Si42 2.36, Si47 2.36, Si54 2.40", "H79": "H82 1.00, B81 1.26", "B81": "H84 1.18, H87 1.25, H79 1.26, H82 1.28, Si55 2.09", "H82": "H79 1.00, B81 1.28", "H83": "B85 1.19"}, "loewdin_charges_e": {"Si55": 0.23, "H79": 0.27, "B81": -0.48, "H82": 0.27, "H83": 0.06, "mean of all atoms": 0.04}, "gap_eV": {"r²SCAN+rVV10": 1.69, "HSE06-D3(BJ)": 2.12}, "dipole_e_Å": -0.14, "other_bonds_since_the_reactants": "B81–B85 parted"}, {"state": "intermediate 1", "is": "a minimum", "energy_eV": 1.09, "lengths_Å": {"H79–H82": 0.9, "B81–Si55": 2.07, "Si55–H79": 2.31, "B81–H82": 1.32, "B81–H83": 2.58}, "other_bonds_since_the_reactants": "H79–B81 formed, and B81–B85 parted"}, {"state": "intermediate 2", "is": "a minimum", "energy_eV": 1.01, "lengths_Å": {"H79–H82": 0.95, "B81–Si55": 2.07, "Si55–H79": 2.17, "B81–H82": 1.31, "B81–H83": 2.44}, "other_bonds_since_the_reactants": "H79–B81 formed"}, {"state": "saddle 2", "is": "a saddle", "energy_eV": 1.16, "lengths_Å": {"H79–H82": 0.82, "B81–Si55": 2.06, "Si55–H79": 2.36, "B81–H82": 1.47, "B81–H83": 2.01}, "angles_deg": {"Si55–H79–H82": 132, "B81–H82–H79": 72, "H79–Si55–B81": 37, "H82–B81–Si55": 113, "H83–B81–Si55": 96}, "imaginary_wavenumber_per_cm": 331, "bonded_neighbours_Å": {"Si55": "B81 2.06, Si42 2.36, Si47 2.37, Si54 2.42", "H79": "H82 0.82, B81 1.44", "B81": "H84 1.19, H87 1.30, H79 1.44, H82 1.47, B85 1.99, Si55 2.06", "H82": "H79 0.82, B81 1.47", "H83": "B85 1.21"}, "loewdin_charges_e": {"Si55": 0.19, "H79": 0.2, "B81": -0.31, "H82": 0.23, "H83": 0.09, "mean of all atoms": 0.04}, "gap_eV": {"r²SCAN+rVV10": 1.68, "HSE06-D3(BJ)": 2.12}, "dipole_e_Å": 0.05}, {"state": "the path's end", "is": "a minimum", "energy_eV": -0.02, "lengths_Å": {"H79–H82": 0.74, "B81–Si55": 2.02, "Si55–H79": 5.03, "B81–H82": 3.43, "B81–H83": 1.31}, "bonded_neighbours_Å": {"Si55": "B81 2.02, Si42 2.36, Si47 2.36, Si54 2.41", "H79": "H82 0.74", "B81": "H84 1.19, H83 1.31, H87 1.31, B85 1.76, Si55 2.02", "H82": "H79 0.74", "H83": "B81 1.31, B85 1.32"}, "loewdin_charges_e": {"Si55": 0.17, "H79": 0.03, "B81": -0.28, "H82": 0.04, "H83": 0.22, "mean of all atoms": 0.04}, "gap_eV": {"r²SCAN+rVV10": 1.69, "HSE06-D3(BJ)": 2.12}, "dipole_e_Å": 0.09}, {"state": "the surface after the step", "is": "a minimum", "lengths_Å": {"B81–Si55": 2.02, "B81–H83": 1.31}, "stiff_vibrations_per_cm": [1647, 1824, 2004, 2150, 2166, 2588, 2622, 2684], "bonded_neighbours_Å": {"Si55": "B81 2.02, Si42 2.36, Si47 2.36, Si54 2.41", "B81": "H84 1.19, H83 1.31, H87 1.31, B85 1.76, Si55 2.02", "H83": "B81 1.31, B85 1.32"}, "loewdin_charges_e": {"Si55": 0.17, "B81": -0.28, "H83": 0.22, "mean of all atoms": 0.04}, "gap_eV": {"r²SCAN+rVV10": 1.69, "HSE06-D3(BJ)": 2.12}, "band_edges_from_the_vacuum_eV": {"r²SCAN+rVV10": {"highest_filled": -5.17, "lowest_empty": -3.48}, "HSE06-D3(BJ)": {"highest_filled": -5.41, "lowest_empty": -3.29}}, "dipole_e_Å": 0.09}, {"state": "the leaving gas", "is": "a molecule of H₂", "lengths_Å": {"H79–H82": 0.74}, "stiff_vibrations_per_cm": [4431], "bonded_neighbours_Å": {"H79": "H82 0.74", "H82": "H79 0.74"}, "loewdin_charges_e": {"H79": 0.04, "H82": 0.04, "mean of all atoms": 0.04}, "homo_lumo_gap_eV": {"r²SCAN+rVV10": 10.91, "HSE06-D3(BJ)": 11.49}}]}, "structures": {"about": "Positions in Å of the reacting groups and the atoms that hold them, with the vacuum along +z. The slab is periodic in its plane, so two bonded atoms may be printed a cell apart. The minima and saddles are r²SCAN+rVV10's.", "the path's start": "Si42 6.87 9.44 13.73; Si47 9.59 12.16 13.72; Si54 10.37 8.66 14.94; Si55 8.66 10.37 14.94; H79 8.30 10.76 16.33; B81 6.46 10.53 18.46; H82 7.08 11.53 18.63; H83 5.53 10.45 19.39; H84 6.99 9.47 18.36; B85 4.71 10.63 18.38; H86 4.08 9.63 18.22; H87 5.64 10.70 17.45; H88 4.19 11.69 18.49", "saddle 1": "Si42 6.87 9.42 13.71; Si47 9.58 12.15 13.73; Si54 10.38 8.65 14.93; Si55 8.67 10.34 14.94; H79 8.78 11.50 16.75; B81 7.94 10.56 16.89; H82 8.43 11.43 17.69; H83 5.97 10.18 18.41; H84 8.25 9.56 17.44; B85 6.00 11.14 17.70; H86 5.12 11.19 16.87; H87 6.80 10.94 16.55; H88 6.31 12.20 18.17", "saddle 2": "Si42 6.86 9.44 13.76; Si47 9.59 12.14 13.69; Si54 10.35 8.68 14.96; Si55 8.64 10.40 14.99; H79 8.78 12.28 16.41; B81 8.19 11.05 16.89; H82 8.80 12.34 17.23; H83 6.80 9.64 17.24; H84 8.85 10.62 17.78; B85 6.24 10.71 17.15; H86 5.66 10.90 16.12; H87 7.12 11.70 17.22; H88 5.71 11.04 18.17", "the path's end": "Si42 6.88 9.44 13.71; Si47 9.59 12.14 13.72; Si54 10.36 8.67 14.95; Si55 8.64 10.37 14.97; H79 8.17 14.44 17.88; B81 8.10 10.96 16.82; H82 7.99 13.99 18.44; H83 7.23 10.13 17.34; H84 8.92 11.23 17.64; B85 6.41 11.16 17.26; H86 5.58 10.90 16.44; H87 7.28 11.99 16.71; H88 6.12 11.54 18.34"}, "notes_on_the_results": {"doubts": ["By intermediate 1, H79–B81 formed, and B81–B85 parted too. The equation doesn't show that, and the energies include it."]}, "run_times": ["search for the step's paths with the learned potential PET-MAD and D3(BJ) (88 atoms): 3,802 s on 16 vCPUs (AMD EPYC).", "first guesses at the step's saddles with the learned potential PET-MAD and D3(BJ) (88 atoms): 196 s on 16 vCPUs (Intel Xeon).", "searches for saddles and their ends with a learned potential, and not DFT, 3 runs (88 atoms): 17 to 285 s each on one shared H100.", "turning groups about their bonds, with no energies: 2 s on 4 vCPUs (Intel Xeon).", "relaxations with a learned potential, and not DFT, 2 runs (86 to 88 atoms): 22 s each on one shared H100.", "checks of the proposed structures with the learned potential PET-MAD and D3(BJ), 2 runs (88 atoms): 20 to 84 s each on 8 vCPUs (Intel Xeon).", "r²SCAN+rVV10 relaxation in our DFT code, with the learned potential PET-MAD choosing the steps, 10 runs (80 to 88 atoms): 26 to 57 s each on 16 vCPUs (AMD EPYC, Intel Xeon).", "r²SCAN+rVV10 single point in our DFT code, with a search for lower electronic states, 16 runs (80 to 88 atoms): 45 to 170 s each on 16 vCPUs (AMD EPYC, Intel Xeon).", "r²SCAN+rVV10 relaxation of a molecule in our DFT code, with the learned potential PET-MAD choosing the steps, 2 runs (2 to 8 atoms): 12 to 33 s each on 8 vCPUs (AMD EPYC, Intel Xeon).", "r²SCAN+rVV10 single point of a molecule in our DFT code, with a search for lower electronic states, 2 runs (2 to 8 atoms): 15 to 34 s each on 8 vCPUs (AMD EPYC, Intel Xeon).", "r²SCAN+rVV10 search for saddles and their ends in our DFT code, with the learned potential PET-MAD choosing the steps, 2 runs (88 atoms): 1,327 to 1,685 s each on 16 vCPUs (AMD EPYC).", "search for the lowest product with the learned potential PET-MAD and D3(BJ) (88 atoms): 132 s on 16 vCPUs (Intel Xeon).", "rev-vdW-DF2 single point of a molecule in our DFT code, with a search for lower electronic states, 2 runs (2 to 8 atoms): 13 to 20 s each on 8 vCPUs (AMD EPYC).", "RPBE single point of a molecule in our DFT code, with a search for lower electronic states, 2 runs (2 to 8 atoms): 12 to 13 s each on 8 vCPUs (AMD EPYC).", "HSE06-D3(BJ) single point of a molecule in our DFT code, with a search for lower electronic states, 2 runs (2 to 8 atoms): 13 to 22 s each on 8 vCPUs (AMD EPYC).", "ωB97M-V single point of a molecule in our DFT code, with a search for lower electronic states, 2 runs (2 to 8 atoms): 34 to 63 s each on 8 vCPUs (AMD EPYC).", "rev-vdW-DF2 single point in our DFT code, with a search for lower electronic states (80 atoms): 31 s on 16 vCPUs (AMD EPYC).", "RPBE single point in our DFT code, with a search for lower electronic states (80 atoms): 25 s on 16 vCPUs (AMD EPYC).", "HSE06-D3(BJ) single point in our DFT code, with a search for lower electronic states (80 atoms): 15 s on one H200.", "ωB97M-V single point in our DFT code, with a search for lower electronic states (80 atoms): 31 s on one H200.", "rev-vdW-DF2 single points on 5 structures in our DFT code, with a search for lower electronic states (88 atoms): 264 s on 16 vCPUs (AMD EPYC).", "RPBE single points on 5 structures in our DFT code, with a search for lower electronic states (88 atoms): 245 s on 16 vCPUs (Intel Xeon).", "HSE06-D3(BJ) single points on 5 structures in our DFT code, with a search for lower electronic states (88 atoms): 71 s on one H200.", "ωB97M-V single points on 5 structures in our DFT code, with a search for lower electronic states (88 atoms): 192 s on one H200.", "r²SCAN+rVV10 force constants by finite differences in our DFT code, 6 runs (80 to 88 atoms): 186 to 892 s each on 16 vCPUs (AMD EPYC, Intel Xeon).", "r²SCAN+rVV10 force constants by finite differences in our DFT code, 2 runs (2 to 8 atoms): 28 to 192 s each on 8 vCPUs (AMD EPYC).", "single points of a molecule or a capped cluster in HSE06-D3(BJ), ωB97M-V, r²SCAN+rVV10, in a triple-zeta basis, in our DFT code, 8 runs (2 to 22 atoms): 5 to 22 s each on 8 vCPUs (AMD EPYC).", "CCSD(T) of a molecule or a capped cluster in a triple-zeta basis, with MP2 in a quadruple-zeta one, in our DFT code, 3 runs (2 to 14 atoms): 4 to 36 s each on 8 vCPUs (AMD EPYC).", "CCSD(T) of a molecule or a capped cluster in a triple-zeta basis, with MP2 in a quadruple-zeta one, in our DFT code, 5 runs (20 to 22 atoms): 71 to 122 s each on 16 vCPUs (AMD EPYC, Intel Xeon)."]}